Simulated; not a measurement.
{"formula": "YbCd2Sb2", "space_group": "P-3m1", "property": "Seebeck coefficient against doping and temperature", "of": {"carriers": "holes"}, "method": {"name": "Boltzmann equation at a constant relaxation time, on r²SCAN's bands with spin–orbit coupling and without rVV10", "program": "The DFT code and BoltzTraP2 26.3.1", "known_error": "In our tests on six undoped semimetals at 300 K, it had the wrong sign in four, and missed the measured coefficients by 9 to 177 μV/K. In later tests with the DFT code on ScAs and WSi₂, whose bands overlap by over 1 eV, it had the right signs, and missed their small coefficients by up to 7 μV/K. Our only test on a doped crystal whose bands overlap by over 0.1 eV in r²SCAN was Cu₃SbSe₄, which is really a semiconductor, and there it missed measured coefficients by up to 340 μV/K."}, "notes": ["BoltzTraP2 interpolated the bands from 648 k-points that symmetry leaves distinct, and misses further points near the edges by about 1 meV.", "Each mass is that of one parabolic band with as many holes and the same conductivity or Seebeck coefficient. Those are of the holes alone, and count the undoped crystal's own among them.", "The values without an axis are for grains of all orientations side by side.", "While one sign of carrier conducts, the coefficient depends on how the relaxation time changes with energy, and not on its length. The second set of values has scattering in proportion to the density of states, which in doped crystals missed measurements by more, nearly always falling short, and sometimes had the wrong sign. Among undoped semimetals it had the measured sign in CoSi, NbP, NbAs, TaAs and ScAs, but on r²SCAN's bands not in Fe₂VAl.", "Doping only moves the Fermi level in the static crystal's bands, which is crude at 10²¹ per cm³. Phonon drag and polarons are left out, and whether the crystal can be so doped or so heated isn't calculated.", "The remaining notes are on the crystal's structure and ground state.", "r²SCAN binds trivalent Yb too weakly, by about 0.6 eV for each Yb atom beyond its usual error, and divalent YbCl₂ by 0.4, in our tests against measurement."], "caution": "Some of these results are doubtful; see the notes after them.", "values": {"net_doping_per_cm3": [1e+18, 1e+19, 1e+20, 1e+21], "seebeck_coefficient_microvolt_per_K": {"300 K": [-46, -46, -46, -52], "600 K": [-69, -69, -70, -77], "900 K": [-76, -77, -77, -85]}, "seebeck_coefficient_with_scattering_by_density_of_states_microvolt_per_K": {"300 K": [-98, -98, -104, -140], "600 K": [-66, -66, -68, -88], "900 K": [-54, -54, -56, -69]}, "seebeck_coefficient_by_axis_microvolt_per_K": {"a": {"300 K": [-48, -48, -49, -55], "600 K": [-70, -70, -71, -79], "900 K": [-77, -77, -78, -86]}, "c": {"300 K": [-26, -26, -26, -27], "600 K": [-58, -59, -59, -60], "900 K": [-72, -72, -72, -77]}}, "conductivity_over_relaxation_time_1e18_per_ohm_m_s": {"300 K": [49, 49, 48, 39], "600 K": [80, 80, 78, 66], "900 K": [110, 110, 110, 96]}, "conductivity_over_relaxation_time_by_axis_1e18_per_ohm_m_s": {"a": {"300 K": [65, 65, 63, 51], "600 K": [110, 110, 100, 88], "900 K": [150, 150, 150, 130]}, "c": {"300 K": [18, 18, 17, 16], "600 K": [25, 25, 25, 22], "900 K": [34, 34, 34, 30]}}, "undoped_seebeck_coefficient_microvolt_per_K": {"300 K": -46, "600 K": -69, "900 K": -76}, "undoped_seebeck_coefficient_with_scattering_by_density_of_states_microvolt_per_K": {"300 K": -98, "600 K": -66, "900 K": -54}, "undoped_seebeck_coefficient_by_axis_microvolt_per_K": {"a": {"300 K": -48, "600 K": -70, "900 K": -77}, "c": {"300 K": -26, "600 K": -58, "900 K": -72}}, "undoped_conductivity_over_relaxation_time_1e18_per_ohm_m_s": {"300 K": 49, "600 K": 80, "900 K": 110}, "undoped_conductivity_over_relaxation_time_by_axis_1e18_per_ohm_m_s": {"a": {"300 K": 65, "600 K": 110, "900 K": 150}, "c": {"300 K": 18, "600 K": 25, "900 K": 34}}, "undoped_carriers_of_each_sign_per_cm3": {"300 K": 4.6e+20, "600 K": 8.1e+20, "900 K": 1.2e+21}, "fermi_level_below_the_valence_band_top_eV": {"300 K": [0.06, 0.06, 0.07, 0.09], "600 K": [-0.02, -0.02, -0.01, 0.02], "900 K": [-0.09, -0.09, -0.09, -0.05]}, "conductivity_mass_in_electron_masses": {"300 K": [3.6, 3.7, 3.9, 6.2], "600 K": [16, 16, 16, 18], "900 K": [35, 35, 35, 37]}, "seebeck_mass_in_electron_masses": {"300 K": [2.8, 2.9, 3.0, 3.6], "600 K": [5.0, 5.0, 5.0, 5.1], "900 K": [5.5, 5.5, 5.5, 5.5]}, "overlap_of_these_bands_eV": 0.19}, "structure": {"cell": {"a": 4.652, "c": 7.428}, "sites": [["Yb", "1a", 0, 0, 0], ["Cd", "2d", "1/3", "2/3", 0.3684], ["Sb", "2d", "1/3", "2/3", 0.7681]], "relaxed_in": "r²SCAN+rVV10", "starting_structure": "a calculated one from the Materials Project"}, "ground_state": {"method": "r²SCAN+rVV10", "program": "dft", "energy_above_hull_meV_per_atom": 0, "magnetic_order": "none"}, "notes_on_the_results": {"notes": ["The undoped crystal's own electrons and holes change the coefficient by 10 μV/K or more up to 10²¹ per cm³ at 300 K, up to 10²¹ at 600 K and up to 10²¹ at 900 K, and the second set's often at heavier doping and lower temperature too. Those values, of which some even have their sign reversed, hang on the overlap, and on giving electrons and holes the same relaxation time. r²SCAN can close a real gap.", "The bands have an overlap of 0.19 eV, against an overlap of 0.24 eV without spin–orbit coupling. A narrow gap or an overlap can change much with the method, and these results with it. r²SCAN puts empty f bands too low and filled ones too high, so these results would be unreliable if the narrow f bands of Yb lay near a band edge, which this calculation doesn't tell.", "Within 0.3 eV of their top, the valence bands have maxima at Γ (one valley), at Γ (one valley, 0.03 eV lower), at Γ (one valley, 0.09 eV lower) and at H (one valley, 0.22 eV lower). Valleys with a barrier of under 15 meV between them count as one.", "The holes are so heavy that their band is probably the f band of Yb, so these values are unreliable.", "If the real crystal has a gap, even HSE06 may leave it too narrow or closed, since the structure was relaxed without one, which can move the bonds that set it.", "The undoped values hang on the overlap, and the coefficient above all on the assumption that electrons and holes have the same relaxation time.", "No doping that was calculated gives the coefficient the carriers' own sign, so they have no power factor.", "The remaining notes are on the crystal's structure and ground state.", "r²SCAN puts ytterbium's filled 4f states too high, which often closes a gap. In that functional the crystal's electrons nearly fill whole bands, so the real one may well be a semiconductor.", "Spin–orbit coupling takes the ground state's density of states at the Fermi level from 0.17 to 1.43 per eV per atom. So large a change may come from a sharp peak, and is then unreliable."]}, "run_times": {"this_property": ["r²SCAN single point, 2 runs (5 atoms): 6 s (75 k-points) and 15 s (756 k-points) on 4 vCPUs (AMD EPYC).", "r²SCAN single point with band energies, 2 runs (5 atoms, 450 k-points): 13 s (bands at 22 k-points) and 24 s (bands at 190 k-points) on 4 vCPUs (AMD EPYC).", "r²SCAN single point with band energies (5 atoms, 450 k-points, bands at 668 k-points): 22 s on 16 vCPUs (AMD EPYC).", "r²SCAN+SOC single point with band energies, 4 runs (5 atoms, 450 k-points): from 16 s (bands at 40 k-points) to 37 s (bands at 256 k-points) on 16 vCPUs (AMD EPYC), summing to 97 s.", "BoltzTraP2, band interpolation and Boltzmann transport (5 atoms, 9 bands, 648 irreducible k-points): 33 s on 4 vCPUs (AMD EPYC).", "BoltzTraP2, band interpolation and search for valleys (5 atoms, 9 bands, 648 irreducible k-points): 30 s on 4 vCPUs (AMD EPYC).", "Together these used 40 vCPU-minutes."]}}